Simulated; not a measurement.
{"formula": "NaMgNpBr6", "space_group": "P-31c", "property": "effective masses", "method": {"name": "r²SCAN+rVV10 without spin–orbit coupling or phonons, as the bare bands' conductivity masses, averaged over each edge's carriers at 300 K", "program": "The DFT code and BoltzTraP2 26.3.1"}, "notes": ["A carrier's mass is the harmonic mean over directions.", "The distance to the next band is the least at one k-point, among the states within 0.1 eV of the edge.", "A density-of-states mass is that of one band with both spins which would hold as many carriers.", "Spin–orbit coupling splits a degenerate valence top, and can make the holes' density-of-states mass lighter.", "The moments are held in their order, which a real crystal may have lost at 300 K. Another order, even of nearly the same energy, can halve or double a heavy mass.", "Values are capped at 50 mₑ. A heavier mass is only rough, and the interpolation's noise can make it far too light.", "In reality an actinide's 5f bands are much changed by spin–orbit coupling and by correlation, which are left out, so the figures for any edge that is made of them are only a rough guide.", "Coordinates of k are in the reciprocal axes of the conventional cell.", "The remaining notes are on the crystal's structure and ground state.", "A partly filled 5f shell has several states in r²SCAN, and a calculation can end in one that is up to 0.1 eV per atom above the lowest, with another gap and another ranking of the magnetic orders.", "The ground state's moments on neptunium are the spins alone, without the orbital moments that spin–orbit coupling brings. The real moments on neptunium, and their order, may be quite different, or they may vanish.", "r²SCAN puts the filled 5f levels of neptunium too high and the empty ones too low, so the real gap may be much wider than r²SCAN's, as it was by 1.5 to 2 eV in our tests of three dioxides.", "With spin–orbit coupling a gap in r²SCAN+rVV10 is usually too narrow, so it needn't be nearer the real one than the gap without.", "r²SCAN+rVV10 can choose the wrong magnetic order, or give one to a crystal that really has none."], "caution": "Some of these results are doubtful; see the notes after them.", "values": {"electron_mass_mₑ": "over 50", "electron_masses_by_direction_mₑ": {"in the ab plane": "over 50", "along c": "over 50"}, "electron_density_of_states_mass_mₑ": 24, "effective_density_of_conduction_states_at_300_K_per_cm3": 3e+21, "conduction_bottom_at": "near k = (0.67, −0.33, 0.47)", "distance_to_the_next_conduction_band_of_its_spin_eV": 0.0, "distance_to_the_conduction_bottom_of_the_other_spin_eV": 0.84, "hole_mass_mₑ": 31, "hole_masses_by_direction_mₑ": {"in the ab plane": 24, "along c": "over 50"}, "hole_density_of_states_mass_mₑ": 11, "effective_density_of_valence_states_at_300_K_per_cm3": 9.5e+20, "valence_top_at": "Γ", "distance_to_the_next_valence_band_of_its_spin_eV": 0.0, "distance_to_the_valence_top_of_the_other_spin_eV": 1.77}, "structure": {"cell": {"a": 7.106, "c": 12.683}, "sites": [["Na", "2b", 0, 0, 0], ["Mg", "2c", "1/3", "2/3", 0.25], ["Np", "2d", "2/3", "1/3", 0.25], ["Br", "12i", 0.0244, 0.3609, 0.1281]], "relaxed_in": "r²SCAN+rVV10", "starting_structure": "a calculated one from the Alexandria database"}, "ground_state": {"method": "r²SCAN+rVV10", "program": "dft", "energy_above_hull_meV_per_atom": 55, "magnetic_order": "ferromagnetic", "kind_of_order_is_decided_in_this_method": false}, "notes_on_the_results": {"notes": ["Electrons, whose edge lies at a point near k = (0.67, −0.33, 0.47): 79 mₑ in the ab plane and 1500 along c, with a harmonic mean of 120. Their density-of-states mass, that of one band with both spins which would hold as many carriers as all their valleys do, is 24.2 mₑ. Two bands of one spin meet at the edge, to within 5 meV. The other spin's edge lies about 0.84 eV higher.", "Holes, whose edge lies at Γ: 23.7 mₑ in the ab plane and 84 along c, with a harmonic mean of 31.1. Their density-of-states mass, that of one band with both spins which would hold as many carriers as all their valleys do, is 11.3 mₑ. Two bands of one spin meet at the edge, to within 5 meV. The other spin's edge lies about 1.77 eV lower.", "HSE06 puts the conduction bottom near k = (0.33, 0, 0.5), so the electrons' masses may differ from these.", "The gap of these bands, 1.95 eV, is well under HSE06's, 3.76, so their edges may be other states than the real ones, or have other shapes.", "A check of the slopes at some points suggests that the interpolation makes the holes about 12% too heavy.", "The remaining notes are on the crystal's structure and ground state.", "The magnetic order is undecided, since the lowest states are too close to rank with confidence. The spins lie 7.1 Å or more apart and hardly couple, so they would be paramagnetic at all but the lowest temperatures."], "on_the_method": {"known_error": "We have no test on magnets or on bands as narrow as its electrons' and holes', whose masses depend strongly on the functional, and whose real carriers often hop as small polarons."}}, "run_times": {"this_property": ["r²SCAN+rVV10 single point with band energies, 5 runs (18 atoms, 75 k-points, spin-polarised): from 26 s (bands at 1 k-point) to 4.1 min (bands at 320 k-points) on 16 vCPUs, summing to 9.2 min.", "BoltzTraP2, band interpolation and Boltzmann transport (18 atoms, 14 bands, 30 irreducible k-points): 4 s on 4 vCPUs (Intel Xeon).", "Together these used 2.5 vCPU-hours."]}}